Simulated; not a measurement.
{"formula": "YCuAuGa2", "space_group": "P4/nmm", "property": "optical response and colour of a metal", "method": {"name": "r²SCAN", "program": "dft", "known_error": "In our tests on 21 metals, its reflectance near 633 nm missed the measured one by 4 percentage points in the median, but by 19 to 28 in copper, TiN and AuAl₂, and in an earlier test by 38 in VN."}, "notes": ["The spectrum is that of independent particles, without local fields or spin–orbit coupling. The free electrons' damping isn't calculated, but taken as 0.1 eV. The transitions between bands are smeared by 0.1 eV, and their lifetimes, which would smooth peaks and dips, are left out.", "A reflectance is a flat surface's at normal incidence, and the colour is that of its mirror reflection in daylight. They and ε are means over polarisations. The film is free-standing and has that mean ε, and the sunlight is AM1.5G. The sphere is far smaller than the wavelength, and a value for a range is a mean over photon energy.", "r²SCAN puts the filled d bands of Cu and Au too high, so any transitions from them begin too low, in a true metal by some tenths of an eV.", "The lowest plasmon is taken as the first energy at which ε₁ rises through zero with an ε₂ under 2, or under 5 if that zero is sharp. The strongest peak of energy loss can lie far higher. Over 8 eV ε₁ often grazes zero, so the plasmon can be many eV wide, and another zero could have counted. Its energy hasn't been tested against measurement."], "structure": {"origin_choice": 2, "cell": {"a": 4.216, "c": 10.147}, "sites": [["Y", "2c", 0.25, 0.25, 0.2591], ["Cu", "2c", 0.25, 0.25, 0.6213], ["Au", "2a", 0.75, 0.25, 0], ["Ga", "2b", 0.75, 0.25, 0.5], ["Ga", "2c", 0.25, 0.25, 0.8501]], "relaxed_in": "r²SCAN", "starting_structure": "a calculated one from the Open Quantum Materials Database"}, "values": {"unscreened_plasma_energy_of_free_electrons_eV": 5.92, "least_unscreened_plasma_energy_over_polarisations_eV": 5.47, "polarisation_of_plasmon_and_onset": "across c", "lowest_plasmon_eV": 13.19, "interband_onset_eV": null, "reflectance_percent": {"450 nm": 49, "550 nm": 54, "633 nm": 66, "650 nm": 67}, "permittivity_at_633_nm": {"ε1": -10, "ε2": 14}, "interband_ε2": {"0.5 eV": 39, "0.75 eV": 35, "1 eV": 28, "1.25 eV": 21, "1.5 eV": 20, "2 eV": 13, "3 eV": 9.0, "5 eV": 8.3}, "plasmonic_quality_−ε1/ε2_at_633_nm": 0.72, "colour_CIELAB": {"L*": 80, "a*": 6, "b*": 8, "C*": 10}, "sunlight_absorbed_by_an_opaque_piece_percent": 35, "daylight_through_a_10_nm_film_percent": 33, "width_of_hyperbolic_range_eV": 0.0, "absorption_of_a_small_sphere_in_water_um2_per_um3": {"400 to 700 nm": 22, "700 to 1350 nm": 4.9}, "mean_interband_ε2_from_800_to_2500_nm": 28}, "ground_state": {"method": "r²SCAN", "program": "dft", "energy_above_hull_meV_per_atom": 38, "magnetic_order": "none"}, "notes_on_the_results": {"notes": ["The free electrons' plasma energy is 5.92 eV (6.1 across c and 5.5 along c). The plasmon is given for light polarised across c, where the crystal conducts best. That polarisation's ε₁ first rises through zero at 3.45 eV, but with an ε₂ of 8.6 that is too damped to count as a plasmon. The lowest zero that is sharp, or has little loss, is the plasmon at 13.19 eV.", "For light polarised across c, the ε₂ of the transitions between bands is already over 1 at 0.3 eV, the lowest energy that is looked at, so no onset is given. A clear window, in which it stays under 1 just above the plasmon, is looked for only where the plasmon lies under 5 eV.", "At 633 nm, depending on the polarisation, it reflects 65% across c and 68% along c, a contrast of 3 points.", "The absorption of a small sphere of it in water has no strong, clear peak between 0.5 and 5 eV, but rises to 64 μm² per μm³ by 5 eV. The sphere's plasmon needs ε₁ near −3.5 and a small ε₂.", "From 2.50 eV to 3.44 eV, ε₁ is negative for one polarisation and positive for another, and that is the widest of several such stretches. But to count as hyperbolic it has to be larger in size than ε₂ in both, and no such range is 0.05 eV wide. Within that stretch it comes nearest at 3.18 eV, where ε is −1.7 + 8.3i across c and 2.0 + 9.8i along c."]}, "run_times": {"this_property": ["r²SCAN single point with independent-particle optics (10 atoms, 300 k-points, 75-point k-mesh for the optics, 142 bands, k·p interpolation between the k-points): 73 s on 4 vCPUs (AMD EPYC)."]}}